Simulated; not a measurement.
{"formula": "BaBiBSe4", "space_group": "P2_1/m", "property": "lattice thermal conductivity", "of": {"temperature_K": 300}, "method": {"name": "harmonic phonons by finite displacements in r²SCAN+rVV10", "program": "Our DFT code for the forces and phonopy 4.13 for the interpolation, with our own scripts for the force constants and sums", "known_error": "In our tests of r²SCAN, 11 of 136 crystals with a measured structure had an imaginary mode, and in 7 crystals whose lowest mode was at 20i to 73i cm⁻¹, VASP's lay within 9 cm⁻¹ of it."}, "notes": ["Wavevectors q are in the reciprocal axes of the conventional cell.", "The vibrations are calculated without spin–orbit coupling, which can shift them with such heavy atoms.", "The remaining notes are on the crystal's structure and ground state.", "Without spin–orbit coupling, the gap in r²SCAN+rVV10 of a compound of Pb, Bi or Po can be far wider than the real one, as it is in PbTe and Bi₂Te₃.", "With spin–orbit coupling a gap in r²SCAN+rVV10 is usually too narrow, so it needn't be nearer the real one than the gap without."], "caution": "Some of these results are doubtful; see the notes after them.", "structure": {"cell": {"a": 6.606, "b": 6.713, "c": 8.621, "beta": 108.46}, "sites": [["Ba", "2e", 0.2136, 0.25, 0.4286], ["Bi", "2e", 0.2605, 0.25, 0.9582], ["B", "2e", 0.707, 0.25, 0.8086], ["Se", "2e", 0.8906, 0.25, 0.0549], ["Se", "2e", 0.8985, 0.25, 0.6555], ["Se", "4f", 0.4911, 0.5062, 0.2372]], "relaxed_in": "r²SCAN+rVV10", "starting_structure": "a calculated one from the Alexandria database"}, "values": {"conductivity_W_per_m_K": null}, "ground_state": {"method": "r²SCAN+rVV10", "program": "our DFT code", "energy_above_hull_meV_per_atom": 42, "magnetic_order": "none"}, "notes_on_the_results": {"notes": ["No conductivity was calculated, since the Boltzmann equation needs every phonon to be real.", "There are imaginary modes at 5 of the 8 wavevectors that were calculated. The lowest calculated mode is 59i cm⁻¹ at q = (0, 0, 1/2). It has 64% of its kinetic energy on Se and 35% on Bi, and moves the atoms mostly along b. Se moves furthest. So the crystal would distort at 0 K, unless zero-point motion prevents it. Heat can make such a structure stable, which harmonic phonons can't show."]}, "run_times": {"this_property": ["Our DFT code, r²SCAN+rVV10 single point, 110 runs: from 14 s (14 atoms, 96 k-points) to 99 s (28 atoms, 48 k-points) on 16 vCPUs, summing to 97 min.", "Our DFT code, r²SCAN DFPT permittivity and Born charges with their ground state (14 atoms, 48 k-points, further k-points of its own for the field's response): 80 s on 16 vCPUs (Intel Xeon).", "phonopy, phonon spectrum and thermal properties from given force constants (14 atoms): 3 s on 4 vCPUs (AMD EPYC).", "phonopy, phonon density of states from given force constants (14 atoms): 2 s on 4 vCPUs (AMD EPYC).", "Together these used 26 vCPU-hours."]}}